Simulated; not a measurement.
{"formula": "RbBaPO4", "space_group": "Pnma", "property": "elastic stiffness", "method": {"name": "r²SCAN, from the stresses under strains of about 1% with the atoms relaxed, at 0 K", "program": "dft", "known_error": "In our tests of r²SCAN on semiconductors and insulators without moments, the bulk modulus was typically 6% from the measured one (167 crystals), and the shear modulus 4%, mostly too high (57)."}, "notes": ["The constants are the independent ones, in Voigt's notation, with x along a and y in the plane of a and b.", "The first three moduli are a polycrystal's, as Hill's means of Reuss's and Voigt's bounds, and they give the sound speeds and the Debye temperature. The hydrostatic bulk modulus is a single crystal's, in the limit of zero pressure. The minimum conductivity is Cahill's estimate of what vibrations alone would carry in the same solid fully disordered, at high temperature, and isn't the crystal's.", "An elastically stable crystal can still have unstable vibrations.", "The remaining notes are on the crystal's structure and ground state.", "The gap in r²SCAN is typically 20 to 30% too narrow, by our tests."], "values": {"bulk_modulus_GPa": 59.4, "shear_modulus_GPa": 29.9, "young_modulus_GPa": 76.9, "poisson_ratio": 0.28, "elastically_stable": true, "elastic_constants_GPa": {"C11": 96.4, "C12": 40.5, "C13": 36.8, "C22": 108, "C23": 40.4, "C33": 95.8, "C44": 28.6, "C55": 28.4, "C66": 32.0}, "density_g_per_cm3": 4.66, "hydrostatic_bulk_modulus_GPa": 59.3, "bulk_modulus_bounds_GPa": [59.3, 59.6], "shear_modulus_bounds_GPa": [29.9, 30.0], "universal_anisotropy_index": 0.03, "bulk_over_shear_modulus": 1.98, "young_moduli_along_x_y_z_GPa": [75.4, 83.9, 75.0], "linear_compressibilities_along_x_y_z_per_TPa": [6.07, 4.66, 6.14], "longitudinal_sound_speed_km_per_s": 4.62, "transverse_sound_speed_km_per_s": 2.53, "mean_sound_speed_km_per_s": 2.82, "debye_temperature_K": 333, "minimum_lattice_thermal_conductivity_W_per_m_K": 0.84}, "structure": {"cell": {"a": 7.832, "b": 5.734, "c": 10.082}, "sites": [["Rb", "4c", 0.1562, 0.25, 0.0872], ["Ba", "4c", 0.4946, 0.25, 0.8067], ["P", "4c", 0.2319, 0.25, 0.4158], ["O", "4c", 0.0342, 0.25, 0.4168], ["O", "4c", 0.2994, 0.25, 0.5606], ["O", "8d", 0.2042, 0.5285, 0.8436]], "relaxed_in": "r²SCAN", "starting_structure": "a calculated one from the Materials Project"}, "ground_state": {"method": "r²SCAN", "program": "dft", "energy_above_hull_meV_per_atom": 0, "magnetic_order": "none"}, "run_times": {"this_property": ["r²SCAN relaxation in a fixed cell for the elastic constants, 7 runs (28 atoms, 54 k-points): from 10 s (1 step) to 27 s (5 steps) on 16 vCPUs (AMD EPYC), summing to 2.6 min."]}}